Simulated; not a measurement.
{"formula": "Y4Rh7Ga6", "space_group": "Im-3m", "property": "relaxed structure and formation energy", "method": {"name": "r²SCAN", "program": "dft", "known_error": "On alloys and other crystals with few anions or none in our tests, it missed measured formation enthalpies by 0.05 eV per atom and volumes by 1.5% on average. Its competing phases and elements may have used any of our builds. Put on one zero, their energies agreed within 0.13 meV per atom in nine of ten, but about one magnetic run in fifty ended in another state."}, "notes": ["A learned potential took the relaxation's first steps, and DFT finished it. No distortion of lower symmetry was looked for, except any that an order of spins or orbitals brings, so the crystal may be unstable against one.", "The hull is built from a list of measured and predicted phases of these elements, in the same method. Most of those were relaxed by a learned potential and then loosely by DFT, which in a few left the potential's cell as it was.", "In our tests the cohesive energies of 22 transition metals missed by 0.4 eV per atom on average, and a compound carries its elements' errors in proportion.", "The states at the Fermi level are averaged over about 0.1 eV.", "A label such as Rh1 counts that element's sites, in the structure's order.", "The formation energy is relative to hcp Y (ferromagnetic in r²SCAN, unlike the real metal; the moments lower that metal by about 40 meV per Y atom), fcc Rh and α-Ga.", "Our list of phases has no other structure of this formula, so none was compared."], "values": {"formation_energy_eV_per_atom": -0.886, "energy_above_hull_meV_per_atom": 24, "cohesive_energy_eV_per_atom": 5.1, "band_gap_eV": 0.0, "states_at_fermi_level_per_eV_per_atom": 0.55, "unenhanced_sommerfeld_coefficient_mJ_per_K2_per_mol_of_atoms": 1.29, "density_g_per_cm3": 8.45, "volume_Å3_per_atom": 17.28, "magnetic_order": "none", "dimensions_of_bonding": 3, "is_polar": false, "nearest_neighbours_Å": {"Rh–Ga": 2.58, "Y–Rh": 2.96}, "neighbours": {"Y": "6 Rh at 2.96 Å and 6 Ga at 3.02 Å [distorted cuboctahedron]", "Rh1": "6 Ga at 2.69 Å [octahedron]", "Rh2": "4 Ga at 2.58 Å, 4 Rh at 2.96 Å and 4 Y at 2.96 Å [distorted cuboctahedron]", "Ga": "5 Rh (4 at 2.58 and 1 at 2.69 Å), 1 Ga at 3.00 Å and 4 Y at 3.02 Å"}, "lowest_mixture_of_other_formulas": [{"formula": "Y2Rh4Ga3", "space_group": "Cmce", "share_of_atoms": 0.741, "formation_energy_eV_per_atom": -0.909, "structure_is_from": "OQMD"}, {"formula": "YRhGa", "space_group": "Pnma", "share_of_atoms": 0.141, "formation_energy_eV_per_atom": -0.943, "structure_is_from": "the Materials Project"}, {"formula": "Y2Rh3Ga5", "space_group": "Ibam", "share_of_atoms": 0.118, "formation_energy_eV_per_atom": -0.876, "structure_is_from": "OQMD"}], "energy_above_that_mixture_meV_per_atom": 24}, "structure": {"cell": {"a": 8.375}, "sites": [["Y", "8c", 0.25, 0.25, 0.25], ["Rh", "2a", 0, 0, 0], ["Rh", "12d", 0.25, 0, 0.5], ["Ga", "12e", 0.3208, 0, 0]], "relaxed_in": "r²SCAN", "before_relaxation": {"source": "a calculated one from the Alexandria database", "space_group": "Im-3m", "cell": {"a": 8.436}, "sites": [["Y", "8c", 0.25, 0.25, 0.25], ["Rh", "2a", 0, 0, 0], ["Rh", "12d", 0.25, 0, 0.5], ["Ga", "12e", 0.3182, 0, 0]]}}, "notes_on_the_results": {"notes": ["The relaxed crystal is itself among the listed phases, one from Alexandria.", "No lower state came from starting with parallel or opposed spins."]}, "run_times": {"relaxation_and_ground_state": ["The learned potential PET-MAD, first guess at the structure, which DFT may not use (17 atoms): 16 s on 4 vCPUs (AMD EPYC).", "r²SCAN single point, 8 runs (17 atoms): from 11 s (5×5×5 k-mesh, light settings) to 45 s (5×5×5 k-mesh, spin-polarised, light settings) on 4 vCPUs (Intel Xeon), summing to 3.2 min.", "r²SCAN single point, 4 runs (spin-polarised, light settings): from 9 s (17 atoms, 5×5×5 k-mesh) to 31 s (34 atoms, 54 k-points) on 16 vCPUs, summing to 70 s.", "r²SCAN relaxation (17 atoms, 5×5×5 k-mesh, 4 steps): 9 s on 16 vCPUs (Intel Xeon).", "r²SCAN single point with band energies (17 atoms, 6×6×6 k-mesh, bands at 47 k-points): 9 s on 16 vCPUs (AMD EPYC).", "Together these used 37 vCPU-minutes."]}}